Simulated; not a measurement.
{"property": "adsorption energy", "adsorbate": "BH3", "adsorbate_name": "borane", "adsorbate_formula": "H3B", "surface": "bare W(110)", "series": ["Adsorption of compounds of B on bare W(110), changing the ligands", "Adsorption of the compounds MH3 on bare W(110), changing the central atom M", "Adsorption of BH3 on the close-packed faces of bare metals, changing the metal", "Adsorption of BH3 on the metals, nitrides and oxides that meet in selective deposition, changing the surface"], "definition": "The energy of the slab with one adsorbate, less those of the relaxed clean slab and the free adsorbate, so that a negative one means binding. It has no zero-point, thermal or spin–orbit term.", "method": "Plane-wave PAW DFT, with a dipole correction and Gaussian smearing of 0.2 eV, extrapolated to none. r²SCAN+rVV10 relaxed the slabs at a cutoff of 570 eV with a Γ-centred 3×3 mesh. rev-vdW-DF2, vdW-DF2 and RPBE each relaxed the lowest structure and its references again, with no search of its own (so a looser form may be lower in it) and with the slab scaled to its own lattice, at 510 eV (570 for vdW-DF2). The free adsorbate is in a box, at Γ with 0.01 eV of smearing. The DFT code's cutoffs are the middle of a smooth edge, and its single points have its search for lower electronic states. The slab's runs have no spin.", "slab": "The slab was cut from the bulk crystal, with 4 atomic layers. The lowest 2 are held at the bulk's places. Its cell has 64 W, and one adsorbate on one side, which is 0.88 per nm².", "search": "The learned potential PET-MAD with D3 and another learned potential proposed poses from 208 starts and 48 further moves. DFT took a few steps in 8 trials, and went on to relax 2. The search was for the whole molecule, and didn't look for its reactions, whose products may lie much lower. Starts were put in contact, so a barrier may lie between the gas and a structure here.", "known_errors": "Against 16 measured energies of NH₃ and small organic molecules on Cu, Ag, Au and Pt, r²SCAN+rVV10 failed our check. It missed them by 0.22 eV on average (31% of their mean), always binding too strongly, and changes between like cases by 0.22 eV (42%). The other methods' errors in the energies were 11% in rev-vdW-DF2, 34% in vdW-DF2 and 55% in RPBE (4 cases). None of those adsorbates had B. Against the RPA on its own structures, on Cu, Ru, Mo and TiN, r²SCAN+rVV10 bound molecules more strongly by 0.42 eV on average (44%, in 38 cases), and atoms and radicals by 0.45 eV (12%, in 17). rev-vdW-DF2 did so by 21% and 13%. In 70 random cases, two searches that were at least as thorough as this one differed by over 0.05 eV in five (by up to 1.2 eV, or about 50%), and in a sixth only one of them found a minimum with the molecule whole. So a lower structure is missed in a few per cent or more. In 25 cases, 1.3 to 2 times the area moved the energy by 0.02 eV on average (1%), and 0.19 at most. On ten metallic faces two more held layers moved CO's and O's energies by 0.06 eV on average (2%), and by 0.13 at most.", "notes": ["The energies count from a single molecule, but its vapour can be largely dimers or larger clusters, from which it would bind less strongly."], "adsorption_energy_eV": {"r²SCAN+rVV10": -3.44, "rev-vdW-DF2": -3.16, "vdW-DF2": -2.12, "RPBE": -2.7}, "agreement": "The 4 functionals agree on the sign. They span 1.32 eV, or 38% of r²SCAN+rVV10's value.", "the_same_from_half_of_B2H6_eV": {"r²SCAN+rVV10": -2.36, "rev-vdW-DF2": -2.14, "vdW-DF2": -1.41, "RPBE": -1.73}, "log10_of_the_desorption_rate_per_s": {"about": "Only an estimate, which takes the binding energy for the barrier. Its prefactor of 1e15 per second is assumed, and could be off by two or three powers of ten. Each 0.1 eV of error in the energy is about another, and r²SCAN+rVV10 mostly binds too strongly, so the true rate is probably higher, and may lie outside the range. A reaction may come first.", "150 °C": {"r²SCAN+rVV10": -26, "range_over_the_functionals": [-26, -10]}, "300 °C": {"r²SCAN+rVV10": -15, "range_over_the_functionals": [-15, -4]}}, "in_r²SCAN+rVV10": {"geometry": {"about": "A bond here is a distance within 0.4 Å of the sum of two covalent radii, or 0.3 Å with H.", "binding": "Its B is bonded to 3 W of the surface; 3 of its H are each bonded to 1 W of the surface.", "bonds_to_the_surface": {"adsorbate B (which had bonds to 3 H) to surface W": {"ang": [2.27, 2.3, 2.3], "bond_index_ICOBI": [0.42, 0.42, 0.42]}, "adsorbate H (which had bonds to 1 B) to surface W": {"ang": [1.95, 2.03, 2.03], "bond_index_ICOBI": [0.17, 0.13, 0.13]}}, "height_of_its_lowest_B_over_the_outermost_W_ang": 1.57, "its_most_changed_bonds_free_and_adsorbed_ang": {"B–H": [[1.19, 1.295], [1.19, 1.27], [1.191, 1.268]]}, "angles_free_and_adsorbed_deg": {"at its bonded B": [[120.0, 120.0, 120.0], [109.2, 109.4, 112.6]]}, "largest_move_in_the_slab_but_for_H_ang": {"W": 0.08}, "shortest_distance_to_its_periodic_images_ang": 8.87}, "parts_of_the_energy_eV": {"straining_the_slab": 0.11, "straining_the_adsorbate": 1.07, "joining_the_two_in_those_shapes": -4.62}, "rVV10's_term_within_the_whole_eV": -0.21, "bader_charges_e": {"net_on_the_adsorbate's_atoms": -0.8, "at_its_closest_bonds_before_and_after": {"adsorbate B (which had bonds to 3 H)": [1.93, 0.9], "adsorbate H (which had bonds to 1 B)": [-0.65, -0.54], "surface W": [-0.06, 0.27]}}, "dipole_of_the_free_adsorbate_debye": 0.0, "work_function_clean_and_covered_eV": [4.99, 4.86], "d_band_centre_of_the_clean_site_from_the_fermi_level_eV": {"W": 0.0}, "vibrations": {"about": "Harmonic and unscaled. The slab is fixed. Modes against the surface are rough, and those under 100 cm⁻¹ aren't listed.", "free_per_cm": [2690, 2689, 2552, 1195, 1195, 1156], "adsorbed_per_cm": [2080, 2036, 1866, 1263, 1020, 944, 722, 721, 590, 509, 403, 361], "change_of_zero_point_energy_on_adsorption_eV": 0.06}, "structure": {"about": "In Å, from the slab's nearest atom, with z along the outward normal.", "cell_ang": [[10.951, 0.0, 0.0], [-3.65, 10.325, 0.0], [0.0, 0.0, 24.0]], "adsorbate": ["B -1.36 0.96 1.54", "H -2.43 0.43 1.96", "H -1.21 2.15 1.96", "H -0.35 0.25 1.90"], "nearest_atoms_of_the_slab": ["W 0.00 0.00 0.00", "W -2.81 0.05 0.00", "W -0.98 2.63 0.00", "W -3.74 2.65 -0.05", "W 0.87 -2.56 -0.04", "W 2.70 0.04 -0.04", "W -1.87 -2.56 -0.06", "W 1.79 2.62 -0.06", "W -5.54 0.04 -0.04", "W -1.88 5.21 -0.04", "W -1.87 1.32 -2.20"]}}, "as_the_other_functionals_relaxed_it": {"rev-vdW-DF2": {"lattice_longer_by_percent": 0.3, "bond_from_its_B_to_W_ang": 2.28}, "vdW-DF2": {"lattice_longer_by_percent": 2.7, "bond_from_its_B_to_W_ang": 2.33}, "RPBE": {"lattice_longer_by_percent": 1.1, "bond_from_its_B_to_W_ang": 2.29}}, "orbital_levels_from_the_vacuum_eV": {"about": "An empty level within 1.2 eV of the vacuum is left out.", "r²SCAN+rVV10": {"free_adsorbate": {"highest_filled": -8.79, "lowest_empty": -2.52}}}, "runs_below": "They are those on the slab with its adsorbate, and any that ran out of memory. The references' had like inputs, and are left out with their warnings. The first steps were stopped after six on purpose, which the DFT code can call a failure.", "run_times": ["relaxations with a learned potential, and not DFT (68 atoms): 14 s on one shared H100.", "search for poses with the learned potential PET-MAD-S 1.6.0 and D3 (68 atoms): 611 s on 16 vCPUs (AMD EPYC).", "r²SCAN+rVV10 first steps from several poses in the DFT code, 2 runs (68 atoms): 1,509 to 1,541 s each on 8 vCPUs (AMD EPYC, Intel Xeon).", "r²SCAN+rVV10 relaxation (68 atoms): 253 s on 8 vCPUs (AMD EPYC).", "r²SCAN+rVV10 forces at displaced structures, for vibrations, in the DFT code (68 atoms): 2,580 s on 8 vCPUs (AMD EPYC).", "r²SCAN+rVV10 single point (68 atoms): 475 s on 8 vCPUs (AMD EPYC).", "rev-vdW-DF2 relaxation (68 atoms): 196 s on 8 vCPUs (AMD EPYC).", "rev-vdW-DF2 single point (68 atoms): 173 s on 8 vCPUs (Intel Xeon).", "vdW-DF2 relaxation (68 atoms): 265 s on 8 vCPUs (AMD EPYC).", "vdW-DF2 single point (68 atoms): 91 s on 8 vCPUs (AMD EPYC).", "RPBE relaxation (68 atoms): 529 s on 8 vCPUs (Intel Xeon).", "RPBE single point (68 atoms): 86 s on 8 vCPUs (AMD EPYC)."]}